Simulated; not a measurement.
{"material": "amorphous La₂Si₂O₇ on Si", "family": "amorphous insulators on silicon, germanium and other cubic channels", "design": {"channel": "Si", "host": "Si", "guest": "La", "share": 0.5, "nitrogen": 0}, "what": "one periodic stack of amorphous La₂Si₂O₇ and Si(001), with two interfaces", "formula": "La20O86Si108", "method": "A stack is periodic, with two abrupt interfaces on Si(001), and has no native oxide, interlayer, hydrogen or fixed charge. The insulator has just enough extra anions to take the electrons of the faces' cut bonds. The insulator was melted and quenched between the faces by the learned potential PET-MAD, with every mass set to 25 u, under restraints that keep the channel whole, its back bonds free of anions, the anions apart and the film unpolarised. Then r²SCAN relaxed it for up to about eight steps at one k-point, with the channel's inner planes held, and lined up the two sides by the potentials at their atoms. The insulator's edges are medians over 6 cells of the glass alone, which PET-MAD quenched and r²SCAN relaxed. They are from PBE0 with 1/ε∞ of exact exchange, in one snapshot of PET-MAD's zero-point and 300 K vibrations. The channel's edges are HSE06's at r²SCAN's lattice, with the valence edge raised as spin–orbit coupling raises r²SCAN's. The code is our DFT code, but for the channel's lattice and spin–orbit shift and the glass's ε∞, which are VASP's.", "check_against_measurements": {"summary": "This method failed its check, against internal photoemission from one group on 12 channels and photoemission from seven groups on silicon. Between channels, a change in the insulator's conduction edge over the channel's valence edge was 0.68 eV off (root mean square), where 0.5 was allowed and predicting no change gives 0.70. A change of insulator was 0.69 eV off for electrons, against 0.64, and 0.87 for holes, against 0.92. Without silica, both were about twice as far off as predicting no change. Against internal photoemission, the conduction edges of insulators other than silica lay 0.5 eV too low on silicon, on average, and 0.5 eV too high on germanium. Barriers for holes were 0.7 eV too high on average, and Al₂O₃'s and HfO₂'s on silicon 0.9 to 2.3 eV too high. Nine of the alloy channels weren't compared, SiGe among them. The channel's gap, which the barrier for electrons subtracts, is unchecked, as are the density, the permittivity and the bonds.", "properties": {}}, "caveats": ["The potential feels no long-range field, and it sets where the ions near the interface end up, and so the interface's dipole. Melting eight pairs again in r²SCAN moved their mean barriers by up to 0.7 eV, and the standard errors leave that out.", "A stack has a gap if r²SCAN gives it over 0.3 eV at its one k-point. The others are averaged in, and the mean is unsound if they are the majority.", "By our own rule, a cell is partly crystallised if its cations' strongest Bragg peak is over half a perfect crystal's. Glassy ones have 0.15 to 0.4 of it, and some lie between.", "The hybrid's gaps of these glasses can miss those of real films by about 2 eV either way. Silica's is 9.9 eV against a measured 8.9 (Afanas'ev and Stesmans, 2000)."], "against_photoemission": "This very pair wasn't compared. In the check's AlLaO₃ on Si, the insulator's conduction edge over the channel's valence edge is within 0.1 eV of one group's measured value, and the barrier for holes is 0.36 eV above what follows from that group's gap of the insulator. In the check's Si₀.₆Hf₀.₄O₂ on Si, the insulator's conduction edge over the channel's valence edge is 0.28 eV above one group's measured value, and the barrier for holes is 1.22 eV above one group's measured value. In the check's LaLuO₃ on Si, the insulator's conduction edge over the channel's valence edge is 0.12 eV below one group's measured value, and the barrier for holes is 0.21 eV above what follows from that group's gap of the insulator. In the check's LaScO₃ on Si, the insulator's conduction edge over the channel's valence edge is 0.18 eV below one group's measured value, and the barrier for holes is within 0.1 eV of what follows from that group's gap of the insulator. In the check's SiO₂ on Si, the insulator's conduction edge over the channel's valence edge is 0.11 eV below the median of 3 series of measurements (whose values span 0.2 eV), and the barrier for holes is 1.13 eV above the median of 5 series of measurements (whose values span 0.5 eV). This design may miss by another amount.", "this_stack": {"electron_barrier_ev": 3.328, "hole_barrier_ev": 2.311, "r2scan_gap_at_one_k_point_ev": 0.022}, "mean_of_all_stacks": {"electron_barrier_ev": 2.336, "hole_barrier_ev": 3.301, "percent_with_a_gap": 80.0}, "partly_crystallised": false, "strongest_bragg_peak_of_the_cations": 0.193, "mean_atom_of_the_channel_faces": {"bonds_to_insulator_anions": 1.875, "bonds_to_insulator_cations": 0.0, "bonds_along_the_face": 0.125, "share_with_under_four_bonds": 0.0}, "largest_force_left_ev_angstrom": 0.136, "quench_ps": 14.1, "structure_from_learned_potential": {"lattice_angstrom": [[10.88, 0.0, 0.0], [0.0, 10.88, 0.0], [0.0, 0.0, 31.707]], "sites_fractional": [["Si", 0.0437, 0.0233, 0.4368], ["Si", 0.2657, 0.2134, 0.4304], ["Si", 0.9615, 0.4596, 0.4331], ["Si", 0.2723, 0.7727, 0.4281], ["Si", 0.4799, 0.9699, 0.4239], ["Si", 0.7431, 0.271, 0.4271], ["Si", 0.5097, 0.521, 0.4343], ["Si", 0.7339, 0.7117, 0.4329], ["Si", 0.1309, 0.365, 0.3946], ["Si", 0.3787, 0.1111, 0.3798], ["Si", 0.1242, 0.8775, 0.3867], ["Si", 0.3764, 0.6258, 0.3876], ["Si", 0.6126, 0.3829, 0.3846], ["Si", 0.8783, 0.1234, 0.3941], ["Si", 0.6329, 0.8618, 0.389], ["Si", 0.8748, 0.6122, 0.3865], ["Si", 0.0014, 0.248, 0.347], ["Si", 0.2447, 0.994, 0.3405], ["Si", 0.998, 0.7477, 0.3446], ["Si", 0.2464, 0.4967, 0.3469], ["Si", 0.499, 0.2496, 0.3419], ["Si", 0.7546, 0.9988, 0.3471], ["Si", 0.5014, 0.7483, 0.3436], ["Si", 0.746, 0.4989, 0.342], ["Si", 0.125, 0.125, 0.3002], ["Si", 0.375, 0.375, 0.3002], ["Si", 0.125, 0.625, 0.3002], ["Si", 0.375, 0.875, 0.3002], ["Si", 0.625, 0.125, 0.3002], ["Si", 0.875, 0.375, 0.3002], ["Si", 0.625, 0.625, 0.3002], ["Si", 0.875, 0.875, 0.3002], ["Si", 0.0, 0.0, 0.2573], ["Si", 0.25, 0.25, 0.2573], ["Si", 0.0, 0.5, 0.2573], ["Si", 0.25, 0.75, 0.2573], ["Si", 0.5, 0.0, 0.2573], ["Si", 0.75, 0.25, 0.2573], ["Si", 0.5, 0.5, 0.2573], ["Si", 0.75, 0.75, 0.2573], ["Si", 0.125, 0.375, 0.2145], ["Si", 0.375, 0.125, 0.2145], ["Si", 0.125, 0.875, 0.2145], ["Si", 0.375, 0.625, 0.2145], ["Si", 0.625, 0.375, 0.2145], ["Si", 0.875, 0.125, 0.2145], ["Si", 0.625, 0.875, 0.2145], ["Si", 0.875, 0.625, 0.2145], ["Si", 0.0, 0.25, 0.1716], ["Si", 0.25, 0.0, 0.1716], ["Si", 0.0, 0.75, 0.1716], ["Si", 0.25, 0.5, 0.1716], ["Si", 0.5, 0.25, 0.1716], ["Si", 0.75, 0.0, 0.1716], ["Si", 0.5, 0.75, 0.1716], ["Si", 0.75, 0.5, 0.1716], ["Si", 0.125, 0.125, 0.1287], ["Si", 0.375, 0.375, 0.1287], ["Si", 0.125, 0.625, 0.1287], ["Si", 0.375, 0.875, 0.1287], ["Si", 0.625, 0.125, 0.1287], ["Si", 0.875, 0.375, 0.1287], ["Si", 0.625, 0.625, 0.1287], ["Si", 0.875, 0.875, 0.1287], ["Si", 0.0014, 0.9971, 0.0849], ["Si", 0.2537, 0.2482, 0.0862], ["Si", 0.0006, 0.499, 0.0862], ["Si", 0.2545, 0.7449, 0.0876], ["Si", 0.5041, 0.9963, 0.0878], ["Si", 0.748, 0.2521, 0.0861], ["Si", 0.5026, 0.4953, 0.0831], ["Si", 0.7532, 0.7493, 0.0853], ["Si", 0.1292, 0.373, 0.0447], ["Si", 0.3823, 0.1216, 0.0459], ["Si", 0.133, 0.8674, 0.0449], ["Si", 0.3722, 0.6217, 0.0421], ["Si", 0.6265, 0.3675, 0.0382], ["Si", 0.8706, 0.1242, 0.0441], ["Si", 0.6335, 0.8807, 0.0435], ["Si", 0.8746, 0.6218, 0.0426], ["Si", 0.9876, 0.2606, 0.0034], ["Si", 0.2806, 0.9756, 0.0042], ["Si", 0.0213, 0.73, 0.0022], ["Si", 0.2269, 0.5146, 0.998], ["Si", 0.5337, 0.1983, 0.9998], ["Si", 0.706, 0.0515, 0.0019], ["Si", 0.4877, 0.7698, 0.0059], ["Si", 0.7787, 0.4735, 0.9971], ["O", 0.5885, 0.964, 0.6021], ["Si", 0.6268, 0.0804, 0.6331], ["O", 0.7456, 0.0338, 0.9525], ["O", 0.7454, 0.5104, 0.9506], ["O", 0.485, 0.1945, 0.9524], ["Si", 0.2706, 0.8518, 0.7336], ["O", 0.7326, 0.5971, 0.8229], ["La", 0.4162, 0.0201, 0.907], ["O", 0.1347, 0.8315, 0.7566], ["O", 0.8621, 0.0923, 0.7332], ["La", 0.0094, 0.7344, 0.49], ["O", 0.1592, 0.3993, 0.7719], ["O", 0.8988, 0.38, 0.9922], ["O", 0.3853, 0.5006, 0.8062], ["La", 0.5151, 0.7883, 0.8158], ["La", 0.705, 0.4283, 0.8821], ["Si", 0.842, 0.903, 0.8421], ["O", 0.3663, 0.2861, 0.651], ["O", 0.773, 0.0714, 0.641], ["La", 0.79, 0.5301, 0.7528], ["O", 0.1486, 0.1799, 0.8037], ["O", 0.1463, 0.3381, 0.8713], ["O", 0.6785, 0.3626, 0.5475], ["Si", 0.8197, 0.2195, 0.7556], ["O", 0.541, 0.3328, 0.8554], ["O", 0.4513, 0.4922, 0.4799], ["La", 0.3663, 0.4226, 0.8783], ["Si", 0.3271, 0.3595, 0.6092], ["La", 0.9552, 0.2322, 0.6722], ["O", 0.1124, 0.6142, 0.9865], ["Si", 0.4686, 0.8747, 0.5948], ["O", 0.221, 0.7333, 0.474], ["O", 0.3793, 0.235, 0.4656], ["O", 0.5187, 0.179, 0.5318], ["La", 0.341, 0.6354, 0.6738], ["O", 0.9672, 0.9361, 0.8162], ["O", 0.335, 0.1999, 0.8596], ["O", 0.5213, 0.0355, 0.468], ["O", 0.9504, 0.2925, 0.7667], ["O", 0.6325, 0.6054, 0.4475], ["O", 0.082, 0.6416, 0.6284], ["O", 0.7279, 0.8944, 0.8095], ["O", 0.2102, 0.2881, 0.588], ["O", 0.2697, 0.8508, 0.6829], ["O", 0.3457, 0.9515, 0.6052], ["O", 0.3583, 0.7401, 0.7505], ["Si", 0.7383, 0.0993, 0.9042], ["Si", 0.1024, 0.2677, 0.7635], ["La", 0.0319, 0.9937, 0.9304], ["O", 0.3951, 0.8816, 0.9906], ["O", 0.9722, 0.8129, 0.965], ["O", 0.5302, 0.8128, 0.8892], ["Si", 0.2364, 0.7192, 0.8833], ["O", 0.1335, 0.0865, 0.8758], ["La", 0.2414, 0.9084, 0.537], ["O", 0.2566, 0.4483, 0.9543], ["O", 0.1209, 0.0981, 0.6374], ["O", 0.496, 0.7506, 0.6253], ["O", 0.6405, 0.2391, 0.464], ["O", 0.6071, 0.0781, 0.8826], ["O", 0.193, 0.6635, 0.5532], ["O", 0.9148, 0.8453, 0.6676], ["La", 0.3954, 0.5873, 0.5427], ["Si", 0.4919, 0.6941, 0.9164], ["O", 0.0365, 0.2069, 0.96], ["O", 0.8431, 0.3689, 0.4486], ["Si", 0.6081, 0.6438, 0.6202], ["O", 0.5394, 0.0971, 0.674], ["O", 0.7358, 0.7128, 0.6337], ["O", 0.7627, 0.7384, 0.7208], ["O", 0.9676, 0.2072, 0.5954], ["La", 0.9107, 0.8906, 0.7476], ["O", 0.1312, 0.0715, 0.5562], ["Si", 0.5682, 0.2818, 0.5649], ["O", 0.5276, 0.5653, 0.8955], ["Si", 0.4501, 0.4456, 0.7644], ["O", 0.613, 0.607, 0.5708], ["O", 0.3147, 0.9875, 0.7486], ["O", 0.7968, 0.7358, 0.4785], ["Si", 0.0451, 0.5585, 0.6697], ["O", 0.7669, 0.3114, 0.7172], ["O", 0.9017, 0.5985, 0.6816], ["La", 0.3067, 0.0756, 0.6772], ["O", 0.5461, 0.706, 0.9645], ["O", 0.1642, 0.5904, 0.88], ["O", 0.0161, 0.9473, 0.4791], ["O", 0.7322, 0.2168, 0.7954], ["O", 0.4188, 0.9674, 0.833], ["O", 0.0386, 0.4146, 0.6627], ["Si", 0.1863, 0.2075, 0.8533], ["O", 0.8372, 0.0032, 0.8809], ["La", 0.5311, 0.1631, 0.8136], ["Si", 0.8709, 0.6379, 0.8385], ["O", 0.2345, 0.0243, 0.9595], ["O", 0.3409, 0.7001, 0.9206], ["O", 0.38, 0.4854, 0.721], ["O", 0.4642, 0.2954, 0.758], ["O", 0.9093, 0.5275, 0.8704], ["O", 0.5691, 0.5385, 0.6532], ["O", 0.5906, 0.4949, 0.7556], ["O", 0.9453, 0.6144, 0.5574], ["La", 0.1859, 0.5977, 0.7814], ["O", 0.444, 0.3639, 0.5747], ["O", 0.9864, 0.5254, 0.4775], ["O", 0.1584, 0.1196, 0.4493], ["O", 0.3085, 0.5059, 0.613], ["O", 0.0438, 0.8249, 0.5702], ["O", 0.8672, 0.7684, 0.8641], ["Si", 0.825, 0.7285, 0.6742], ["O", 0.7886, 0.2361, 0.9055], ["O", 0.3732, 0.8781, 0.4423], ["O", 0.1276, 0.1937, 0.7203], ["O", 0.165, 0.8472, 0.8911], ["O", 0.9524, 0.6434, 0.7951], ["O", 0.2994, 0.7389, 0.8366], ["La", 0.9346, 0.9765, 0.6066], ["Si", 0.0656, 0.6757, 0.5795], ["La", 0.5516, 0.3359, 0.6876], ["O", 0.4388, 0.8118, 0.5491], ["La", 0.0429, 0.4515, 0.919], ["O", 0.1392, 0.6023, 0.7056], ["Si", 0.1129, 0.1756, 0.5914], ["La", 0.1952, 0.9458, 0.8194], ["O", 0.6058, 0.2147, 0.6088], ["Si", 0.5129, 0.1786, 0.481], ["La", 0.7732, 0.5275, 0.5233]]}, "structure_after_r2scan": {"lattice_angstrom": [[10.88, 0.0, 0.0], [0.0, 10.88, 0.0], [0.0, 0.0, 31.707]], "sites_fractional": [["Si", 0.0504, 0.0231, 0.4355], ["Si", 0.267, 0.2187, 0.4268], ["Si", 0.9636, 0.4609, 0.4319], ["Si", 0.2787, 0.7651, 0.4261], ["Si", 0.4787, 0.9736, 0.424], ["Si", 0.7452, 0.27, 0.4257], ["Si", 0.5126, 0.5294, 0.4337], ["Si", 0.74, 0.7173, 0.4298], ["Si", 0.1319, 0.3683, 0.393], ["Si", 0.3807, 0.1121, 0.3781], ["Si", 0.1269, 0.8742, 0.3863], ["Si", 0.3814, 0.6248, 0.384], ["Si", 0.6129, 0.3842, 0.3846], ["Si", 0.8806, 0.1219, 0.3932], ["Si", 0.6344, 0.8679, 0.3884], ["Si", 0.8778, 0.6129, 0.3848], ["Si", 0.0022, 0.2486, 0.3467], ["Si", 0.2453, 0.9935, 0.3405], ["Si", 0.9992, 0.7483, 0.3441], ["Si", 0.2474, 0.4971, 0.3455], ["Si", 0.5008, 0.2515, 0.3416], ["Si", 0.7559, 0.0005, 0.3462], ["Si", 0.5048, 0.7523, 0.3429], ["Si", 0.7462, 0.4991, 0.342], ["Si", 0.125, 0.125, 0.3002], ["Si", 0.375, 0.375, 0.3002], ["Si", 0.125, 0.625, 0.3002], ["Si", 0.375, 0.875, 0.3002], ["Si", 0.625, 0.125, 0.3002], ["Si", 0.875, 0.375, 0.3002], ["Si", 0.625, 0.625, 0.3002], ["Si", 0.875, 0.875, 0.3002], ["Si", 0.0, 0.0, 0.2573], ["Si", 0.25, 0.25, 0.2573], ["Si", 0.0, 0.5, 0.2573], ["Si", 0.25, 0.75, 0.2573], ["Si", 0.5, 0.0, 0.2573], ["Si", 0.75, 0.25, 0.2573], ["Si", 0.5, 0.5, 0.2573], ["Si", 0.75, 0.75, 0.2573], ["Si", 0.125, 0.375, 0.2145], ["Si", 0.375, 0.125, 0.2145], ["Si", 0.125, 0.875, 0.2145], ["Si", 0.375, 0.625, 0.2145], ["Si", 0.625, 0.375, 0.2145], ["Si", 0.875, 0.125, 0.2145], ["Si", 0.625, 0.875, 0.2145], ["Si", 0.875, 0.625, 0.2145], ["Si", 0.0, 0.25, 0.1716], ["Si", 0.25, 0.0, 0.1716], ["Si", 0.0, 0.75, 0.1716], ["Si", 0.25, 0.5, 0.1716], ["Si", 0.5, 0.25, 0.1716], ["Si", 0.75, 0.0, 0.1716], ["Si", 0.5, 0.75, 0.1716], ["Si", 0.75, 0.5, 0.1716], ["Si", 0.125, 0.125, 0.1287], ["Si", 0.375, 0.375, 0.1287], ["Si", 0.125, 0.625, 0.1287], ["Si", 0.375, 0.875, 0.1287], ["Si", 0.625, 0.125, 0.1287], ["Si", 0.875, 0.375, 0.1287], ["Si", 0.625, 0.625, 0.1287], ["Si", 0.875, 0.875, 0.1287], ["Si", 0.9969, 0.0017, 0.0851], ["Si", 0.2489, 0.2528, 0.0858], ["Si", 0.9985, 0.5017, 0.0856], ["Si", 0.2505, 0.7475, 0.0872], ["Si", 0.5009, 0.9987, 0.087], ["Si", 0.7458, 0.2559, 0.0859], ["Si", 0.4991, 0.499, 0.083], ["Si", 0.7485, 0.7541, 0.0849], ["Si", 0.1257, 0.3777, 0.0426], ["Si", 0.3752, 0.125, 0.046], ["Si", 0.1277, 0.8737, 0.0457], ["Si", 0.3676, 0.6244, 0.0413], ["Si", 0.6232, 0.3732, 0.0383], ["Si", 0.8674, 0.1292, 0.0433], ["Si", 0.6308, 0.8858, 0.0411], ["Si", 0.8711, 0.6272, 0.0431], ["Si", 0.9802, 0.2682, 0.0013], ["Si", 0.2713, 0.981, 0.0035], ["Si", 0.0143, 0.7407, 0.0023], ["Si", 0.2184, 0.5246, 0.9954], ["Si", 0.5267, 0.2048, 0.0012], ["Si", 0.6998, 0.0629, 0.0011], ["Si", 0.4793, 0.7762, 0.0053], ["Si", 0.7741, 0.4823, 0.9969], ["O", 0.5687, 0.0093, 0.6005], ["Si", 0.5959, 0.1282, 0.6324], ["O", 0.735, 0.0607, 0.9508], ["O", 0.7402, 0.5288, 0.9511], ["O", 0.4734, 0.2044, 0.9542], ["Si", 0.2334, 0.888, 0.7278], ["O", 0.7124, 0.6372, 0.8219], ["La", 0.3931, 0.057, 0.904], ["O", 0.0991, 0.8696, 0.7515], ["O", 0.8324, 0.142, 0.7345], ["La", 0.0219, 0.73, 0.4873], ["O", 0.1519, 0.4264, 0.7743], ["O", 0.8927, 0.3885, 0.9901], ["O", 0.3659, 0.5447, 0.8032], ["La", 0.5013, 0.8175, 0.8183], ["La", 0.6843, 0.4635, 0.8808], ["Si", 0.8248, 0.9413, 0.8408], ["O", 0.3367, 0.3356, 0.6458], ["O", 0.7407, 0.1253, 0.6428], ["La", 0.7656, 0.5766, 0.751], ["O", 0.111, 0.2065, 0.803], ["O", 0.1163, 0.358, 0.8717], ["O", 0.6453, 0.4033, 0.543], ["Si", 0.7965, 0.2729, 0.7558], ["O", 0.5196, 0.3687, 0.8563], ["O", 0.4508, 0.5159, 0.479], ["La", 0.3402, 0.4603, 0.8739], ["Si", 0.2967, 0.4039, 0.6032], ["La", 0.9278, 0.273, 0.6729], ["O", 0.1034, 0.6246, 0.9853], ["Si", 0.4455, 0.9227, 0.5935], ["O", 0.2349, 0.7067, 0.4701], ["O", 0.3807, 0.2484, 0.4605], ["O", 0.508, 0.2037, 0.5294], ["La", 0.3111, 0.6732, 0.6712], ["O", 0.9492, 0.9719, 0.8145], ["O", 0.3157, 0.2439, 0.8509], ["O", 0.5112, 0.0435, 0.468], ["O", 0.9318, 0.3431, 0.7624], ["O", 0.6384, 0.6116, 0.4441], ["O", 0.0675, 0.6778, 0.6273], ["O", 0.7105, 0.9339, 0.8081], ["O", 0.1704, 0.3423, 0.5847], ["O", 0.2352, 0.8888, 0.6771], ["O", 0.327, 0.0061, 0.6045], ["O", 0.3185, 0.7734, 0.744], ["Si", 0.7214, 0.1335, 0.9037], ["Si", 0.0813, 0.3036, 0.7633], ["La", 0.0176, 0.0066, 0.9276], ["O", 0.3848, 0.8866, 0.9915], ["O", 0.9642, 0.8266, 0.9659], ["O", 0.5003, 0.8553, 0.8921], ["Si", 0.2135, 0.7436, 0.8796], ["O", 0.1426, 0.1068, 0.8755], ["La", 0.2059, 0.9627, 0.5431], ["O", 0.2448, 0.4662, 0.9501], ["O", 0.093, 0.1456, 0.6332], ["O", 0.4687, 0.7987, 0.624], ["O", 0.6433, 0.237, 0.4622], ["O", 0.5913, 0.1114, 0.8811], ["O", 0.1621, 0.7224, 0.5497], ["O", 0.8816, 0.8958, 0.6645], ["La", 0.3675, 0.6329, 0.5374], ["Si", 0.4665, 0.7267, 0.9146], ["O", 0.0232, 0.2112, 0.9578], ["O", 0.8493, 0.3659, 0.4436], ["Si", 0.5782, 0.6911, 0.6188], ["O", 0.5045, 0.144, 0.6718], ["O", 0.708, 0.7578, 0.6311], ["O", 0.7355, 0.7835, 0.7184], ["O", 0.9298, 0.2487, 0.5938], ["La", 0.8809, 0.9387, 0.7464], ["O", 0.099, 0.132, 0.5504], ["Si", 0.5378, 0.3187, 0.561], ["O", 0.5076, 0.6113, 0.8865], ["Si", 0.4306, 0.49, 0.7618], ["O", 0.5842, 0.6552, 0.5688], ["O", 0.2801, 0.0223, 0.7438], ["O", 0.8023, 0.7482, 0.4747], ["Si", 0.0158, 0.5968, 0.6674], ["O", 0.7415, 0.3603, 0.7164], ["O", 0.8759, 0.6474, 0.6775], ["La", 0.2752, 0.1203, 0.6754], ["O", 0.5256, 0.7149, 0.9616], ["O", 0.1475, 0.6117, 0.8737], ["O", 0.0324, 0.9486, 0.4787], ["O", 0.7152, 0.2786, 0.797], ["O", 0.4038, 0.0007, 0.8288], ["O", 0.9991, 0.4557, 0.657], ["Si", 0.1665, 0.2346, 0.8509], ["O", 0.8232, 0.0434, 0.8789], ["La", 0.5154, 0.204, 0.8126], ["Si", 0.8508, 0.6753, 0.838], ["O", 0.2223, 0.0277, 0.9589], ["O", 0.3153, 0.7233, 0.9178], ["O", 0.3588, 0.5208, 0.7175], ["O", 0.4537, 0.3406, 0.7566], ["O", 0.8882, 0.5655, 0.8703], ["O", 0.5391, 0.582, 0.6497], ["O", 0.5661, 0.5501, 0.7524], ["O", 0.9277, 0.6659, 0.5557], ["La", 0.1618, 0.6313, 0.7791], ["O", 0.4074, 0.3924, 0.5663], ["O", 0.9903, 0.5254, 0.476], ["O", 0.1628, 0.1229, 0.4459], ["O", 0.2888, 0.5528, 0.604], ["O", 0.0217, 0.8785, 0.579], ["O", 0.846, 0.8068, 0.8632], ["Si", 0.7971, 0.776, 0.672], ["O", 0.7663, 0.2725, 0.9057], ["O", 0.3754, 0.8744, 0.4389], ["O", 0.1045, 0.234, 0.7188], ["O", 0.1323, 0.8646, 0.8868], ["O", 0.9325, 0.6778, 0.7947], ["O", 0.2806, 0.772, 0.8341], ["La", 0.8864, 0.025, 0.6038], ["Si", 0.0418, 0.7297, 0.581], ["La", 0.5235, 0.381, 0.6847], ["O", 0.4111, 0.8608, 0.548], ["La", 0.02, 0.4791, 0.9172], ["O", 0.1107, 0.6283, 0.7043], ["Si", 0.0767, 0.226, 0.5888], ["La", 0.1787, 0.9731, 0.8153], ["O", 0.5753, 0.26, 0.6063], ["Si", 0.5101, 0.1887, 0.4794], ["La", 0.7457, 0.5738, 0.5284]]}, "definitions": "The barrier for holes is the channel's valence edge less the insulator's, and that for electrons is the insulator's conduction edge less the channel's. By our own rule, the glass's valence edge passes over one filled level for every 20 anions, which in oxides usually puts it 0.2 to 0.7 eV under the highest, and with nitrogen can put it further. Its conduction edge passes over up to as many empty levels that are spread over fewer than ten atoms.", "run_times": ["r²SCAN and HSE06 on the channel's crystal in our DFT code (8 atoms): 26 s on 16 vCPUs (Intel Xeon).", "melt, quench and vibrations of the glass with PET-MAD, 6 runs (99 atoms): 2,179 to 2,580 s each on 4 vCPUs (AMD EPYC).", "r²SCAN relaxation of the glass in our DFT code, 6 runs (99 atoms): 121 to 336 s each on 16 vCPUs (AMD EPYC, Intel Xeon).", "levels of the glass in our DFT code, once with HSE06 and twice with dielectric-dependent PBE0, 6 runs (99 atoms): 197 to 767 s each on 16 vCPUs (AMD EPYC, Intel Xeon).", "melt and quench of the insulator on the channel with PET-MAD, 10 runs (214 atoms): 912 to 1,301 s each on 16 vCPUs (AMD EPYC).", "r²SCAN relaxation of the stack in our DFT code, 10 runs (214 atoms): 134 to 313 s each on 16 vCPUs (AMD EPYC, Intel Xeon)."]}